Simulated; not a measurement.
{"formula": "MgZrInGa", "space_group": "Pmmm", "property": "electric field gradients and quadrupole couplings", "method": {"name": "r²SCAN", "program": "dft", "known_error": "In our tests on 74 crystals, 83 quadrupole couplings of various elements lay typically 10% from the measured ones, and within 25% four times in five, though small ones can be far off."}, "notes": ["The gradients are for atoms at rest. Vzz is the tensor's principal value of largest size. A coupling is the size of eQVzz/h, for the isotope's tabulated quadrupole moment Q (Stone, IAEA, INDC(NDS)-0833, 2021).", "Spin–orbit coupling is left out, which can move the gradients at and beside In. In our tests it moved some heavy elements' by next to nothing, and Bi's in Bi₂Se₃ by over half."], "caution": "Some of these results are doubtful; see the notes after them.", "structure": {"cell": {"a": 4.178, "b": 4.277, "c": 4.402}, "sites": [["Mg", "1a", 0, 0, 0], ["Zr", "1g", 0, 0.5, 0.5], ["In", "1f", 0.5, 0.5, 0], ["Ga", "1d", 0.5, 0, 0.5]], "relaxed_in": "r²SCAN", "starting_structure": "a calculated one from the Alexandria database"}, "values": {"sites": {"Mg": {"Vzz_1e21_V_per_m2": 1.49, "asymmetry": 0.23, "isotope": "25Mg", "quadrupole_coupling_size_MHz": 7.19, "highest_NQR_line_MHz": 2.13}, "Zr": {"Vzz_1e21_V_per_m2": 0.56, "asymmetry": 0.47, "isotope": "91Zr", "quadrupole_coupling_size_MHz": 2.36, "highest_NQR_line_MHz": 0.682}, "In": {"Vzz_1e21_V_per_m2": 13.5, "asymmetry": 0.93, "isotope": "115In", "quadrupole_coupling_size_MHz": 253, "highest_NQR_line_MHz": 39.0}, "Ga": {"Vzz_1e21_V_per_m2": 8.35, "asymmetry": 0.73, "Vzz_axis": "along c", "isotope": "69Ga", "quadrupole_coupling_size_MHz": 34.5, "highest_NQR_line_MHz": 18.7}}}, "ground_state": {"method": "r²SCAN", "program": "dft", "energy_above_hull_meV_per_atom": 42, "magnetic_order": "none"}, "notes_on_the_results": {"notes": ["By Löwdin's projections, Ga's p orbital along the axis of Vzz holds 0.74 electrons, and the two across it 0.92 each on average. These counts move charge from anions to cations, so they compare only between sites with like neighbours, and to about 0.03 electron. In our tests an imbalance of under 0.2 electron followed the gradient poorly.", "At Mg, Zr and In, a coarser mesh of k-points may change the gradient by up to a quarter, or by 0.04 × 10²¹ V/m² where it is small.", "Where the asymmetry is near 1, Vzz's sign and axis say little."]}, "run_times": {"this_property": ["r²SCAN single point with electric field gradients, 2 runs (4 atoms): 9 s (5,040 k-points) and 32 s (12,312 k-points) on 16 vCPUs.", "r²SCAN single point (4 atoms, 2,662 k-points): 30 s on 4 vCPUs (AMD EPYC).", "Together these used 13 vCPU-minutes."]}}